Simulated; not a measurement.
{"formula": "Sr6Cr9O2S22", "space_group": "R-3", "property": "electric field gradients and quadrupole couplings", "method": {"name": "r²SCAN", "program": "dft", "known_error": "In our tests on 74 crystals, none a known magnet or with a U, 83 quadrupole couplings lay typically 10% from the measured ones, but small ones can be far off, and in four salts with nearly degenerate d orbitals Fe's Mössbauer splittings were mostly 1.6 to 3 times too large."}, "notes": ["The gradients are for atoms at rest. Vzz is the tensor's principal value of largest size. A coupling is the size of eQVzz/h, for the isotope's tabulated quadrupole moment Q (Stone, IAEA, INDC(NDS)-0833, 2021). A site's number counts its element's sites in the structure's order.", "The gradients are those of the magnetic state, whose order, uneven filling of the orbitals or slight distortion can give a site a gradient or an asymmetry that the structure's symmetry forbids. Where it makes a site's atoms differ, the largest is given. An NQR line leaves out the hyperfine field of that order, which would split it.", "The remaining notes are on the crystal's structure and ground state.", "Without a U, r²SCAN can turn an insulating sulfide or selenide with moments into a metal, as r²SCAN did GaV₄S₈ in our tests, though most such metals had no gap in HSE06 either.", "r²SCAN can give a metal moments that are too large, or that the real one lacks, and can choose the wrong order."], "caution": "The crystal's structure or ground state is in some doubt; see the notes after the results.", "values": {"sites": {"Sr": {"Vzz_1e21_V_per_m2": 3.26, "asymmetry": 0.34, "isotope": "87Sr", "quadrupole_coupling_size_MHz": 24.0, "highest_NQR_line_MHz": 3.97}, "Cr1": {"Vzz_1e21_V_per_m2": 0.34, "asymmetry": 0.0, "isotope": "53Cr", "quadrupole_coupling_size_MHz": 1.25, "highest_NQR_line_MHz": 0.623}, "Cr2": {"Vzz_1e21_V_per_m2": 1.03, "asymmetry": 0.0, "isotope": "53Cr", "quadrupole_coupling_size_MHz": 3.72, "highest_NQR_line_MHz": 1.86}, "Cr3": {"Vzz_1e21_V_per_m2": -0.79, "asymmetry": 0.59, "isotope": "53Cr", "quadrupole_coupling_size_MHz": 2.85, "highest_NQR_line_MHz": 1.51}, "O": {"Vzz_1e21_V_per_m2": 2.09, "asymmetry": 0.0, "Vzz_axis": "along c (towards a neighbouring Cr)", "isotope": "17O", "quadrupole_coupling_size_MHz": 1.29, "highest_NQR_line_MHz": 0.388}, "S1": {"Vzz_1e21_V_per_m2": -4.44, "asymmetry": 0.0, "isotope": "33S", "quadrupole_coupling_size_MHz": 7.45, "highest_NQR_line_MHz": 3.73}, "S2": {"Vzz_1e21_V_per_m2": 23.8, "asymmetry": 0.0, "isotope": "33S", "quadrupole_coupling_size_MHz": 40.0, "highest_NQR_line_MHz": 20.0}, "S3": {"Vzz_1e21_V_per_m2": 4.18, "asymmetry": 0.35, "isotope": "33S", "quadrupole_coupling_size_MHz": 7.02, "highest_NQR_line_MHz": 3.58}, "S4": {"Vzz_1e21_V_per_m2": -2.92, "asymmetry": 0.55, "isotope": "33S", "quadrupole_coupling_size_MHz": 4.9, "highest_NQR_line_MHz": 2.57}, "S5": {"Vzz_1e21_V_per_m2": -3.83, "asymmetry": 0.55, "isotope": "33S", "quadrupole_coupling_size_MHz": 6.42, "highest_NQR_line_MHz": 3.37}}}, "structure": {"cell": {"a": 8.997, "c": 34.511}, "sites": [["Sr", "18f", 0.0285, 0.4011, 0.8887], ["Cr", "3a", 0, 0, 0], ["Cr", "6c", 0, 0, 0.1542], ["Cr", "18f", 0.0473, 0.8165, 0.6656], ["O", "6c", 0, 0, 0.2034], ["S", "6c", 0, 0, 0.3754], ["S", "6c", 0, 0, 0.4698], ["S", "18f", 0.0176, 0.2317, 0.1339], ["S", "18f", 0.0469, 0.8081, 0.2941], ["S", "18f", 0.0446, 0.8057, 0.0377]], "relaxed_in": "r²SCAN", "starting_structure": "a guess, made by putting other elements into another crystal's structure, and relaxing or resizing it with learned potentials"}, "ground_state": {"method": "r²SCAN", "program": "dft", "energy_above_hull_meV_per_atom": 53, "magnetic_order": "ferromagnetic", "kind_of_order_is_decided_in_this_method": false}, "notes_on_the_results": {"notes": ["By Löwdin's projections, O's p orbital along the axis of Vzz holds 1.54 electrons, and the two across it 1.64 each on average. These counts move charge from anions to cations, so they compare only between sites with like neighbours, and to about 0.03 electron. In our tests an imbalance of under 0.2 electron followed the gradient poorly.", "At Sr, Cr1, Cr2, Cr3, S1, S2, S3, S4 and S5, a coarser mesh of k-points may change the gradient by up to a quarter, or by 0.04 × 10²¹ V/m² where it is small.", "The remaining notes are on the crystal's structure and ground state.", "The magnetic order is undecided, since the lowest states are too close to rank with confidence.", "The Cr ions lie on a symmetry axis and, by a rough count from the net moment, may have their d level partly filled. Uniform strains that split it led to no clearly lower state, but no run started from a Jahn–Teller distortion that alternates from ion to ion. So r²SCAN could have missed a gap that needs such a distortion, or an order of the orbitals or charges.", "The ground state's Fermi level lies about 0.3 eV below a gap of about 1.0 eV, with 5 holes between them for every 39 atoms."]}, "run_times": {"this_property": ["r²SCAN single point with electric field gradients, 2 runs (39 atoms, spin-polarised): 76 s (81 k-points) and 2.6 min (196 k-points) on 16 vCPUs (AMD EPYC).", "r²SCAN single point (39 atoms, 256 k-points, spin-polarised): 5.2 min on 16 vCPUs (AMD EPYC).", "Together these used 2.4 vCPU-hours."]}}